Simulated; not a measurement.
{"formula": "AgGaSe2", "space_group": "I-42d", "property": "an insulator's onset of absorption, refractive index and limiting solar efficiency", "method": {"name": "an absorption spectrum, starting from the crystal as relaxed in r²SCAN", "program": "dft", "settings": {"gap": "own", "wavelength": 589, "thickness": 500}, "run_in": "r²SCAN", "by_quantity": ["optical gap: r²SCAN with independent particles and r²SCAN's gap, where absorption reaches 1 per μm", "birefringence: r²SCAN with independent particles and r²SCAN's gap, at long wavelengths; in size", "electronic permittivity: r²SCAN with independent particles and r²SCAN's gap; a mean over directions", "refractive index: r²SCAN with independent particles and r²SCAN's gap, at long wavelengths; a mean over directions"], "in_general": "Direct transitions are summed as independent particles, usually on r²SCAN's bands, and all are moved by one shift, to the chosen method's least direct gap. Excitons, local fields, phonons and spin–orbit coupling are left out. Abbe numbers are typically a quarter too high, and absorption near the edge is often only half the measured. The DFT code gives the shifted dielectric function and the gap's transitions, from few k-points, since it interpolates by k·p theory. Our own scripts work out the absorption, indices, Kane energy and a film's limiting efficiency under NREL's ASTM G173 spectrum."}, "values": {"photon_energy_at_which_absorption_reaches_1_per_μm_in_eV": 1.1, "height_of_the_onset_of_absorption_above_the_band_gap_in_eV": 0.26, "Kane_energy_of_the_transition_across_the_least_direct_gap_in_eV": 2.69, "spread_of_the_onset_of_absorption_between_polarisations_in_eV": 0.25, "absorption_coefficient_at_589_nm_in_per_μm": 7.32, "limiting_solar_efficiency_of_a_film_500_nm_thick_in_%": 23.4, "refractive_index_at_589_nm": 3.13, "refractive_index_at_589_nm_if_that_lies_below_the_direct_gap": null, "long-wave_refractive_index_by_independent_particles": 2.83, "electronic_permittivity_by_independent_particles": 8.0, "birefringence_at_589_nm": 0.133, "birefringence_at_589_nm_if_that_lies_below_the_direct_gap": null, "long-wave_birefringence_by_independent_particles": 0.032, "Abbe_number": null}, "structure": {"cell": {"a": 6.016, "c": 10.995}, "sites": [["Ag", "4a", 0, 0, 0], ["Ga", "4b", 0, 0, 0.5], ["Se", "8d", 0.2823, 0.25, 0.125]], "relaxed_in": "r²SCAN", "starting_structure": "a measured one from the Crystallography Open Database"}, "notes_on_the_results": {"notes": ["Optical spectrum by independent particles, in the DFT code with r²SCAN, without excitons, local fields, phonons or spin–orbit coupling. The least direct gap is the same as in r²SCAN, 0.84 eV. That is also its band gap.", "The transition across r²SCAN's least direct gap, at Γ, is allowed: its Kane energy 2|p|²/m is 2.69 eV, as a mean over polarisations (0.00 across c and 8.1 along c).", "Averaged over polarisations, absorption reaches 1 per μm (10⁴ cm⁻¹) at 1.10 eV, which is 0.26 eV above the band gap of 0.84 eV, and 10 per μm at 2.30 eV. At 589 nm (2.10 eV) it is 7.3 per μm.", "Some polarisation reaches 1 per μm at 0.89 eV, and at 1.15 eV all of them do, a spread of 0.25 eV. By axis, it is first reached at 1.15 eV across c and 0.89 eV along c.", "Up to 8 eV, the mean ε₂ has peaks of 6.5 at 2.8 eV, 6.5 at 3.5 eV, 9.2 at 5.1 eV and 8.3 at 6.7 eV.", "With the ions held, the mean permittivity is 8.00 in the static limit, for a long-wave index of 2.83 and a birefringence of 0.032. At 589 nm the mean refractive index is 3.13 (3.18 across c and 3.04 along c), with a birefringence of 0.133. That photon's energy lies above the direct gap, so the index there is the real part of a complex one, and can change fast with the wavelength. The mean index rises by 0.3218 from 656 to 486 nm, for an Abbe number of 6.6, which doesn't count, since the crystal absorbs at or near those wavelengths.", "Sunlight (AM1.5G) offers 52.5 mA/cm² above the band gap of 0.84 eV, of which a film 500 nm thick on a mirror, with no reflection at its front, absorbs 46.1. With only the radiative loss of a perfect absorber with that gap, the film's efficiency would be 23.4%."]}, "run_times": {"this_calculation": ["r²SCAN single point with independent-particle optics, 2 runs (8 atoms, 200 k-points): 26 s (1 k-point for the optics, 13 empty bands) and 5.0 min (37 empty bands) on 4 vCPUs (Intel Xeon)."]}}